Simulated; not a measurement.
{"formula": "Cs2CoCrS4", "space_group": "Fddd", "property": "relaxed structure and formation energy", "method": {"name": "r²SCAN+rVV10", "program": "dft"}, "notes": ["A learned potential took the relaxation's first steps, and DFT finished it. No distortion of lower symmetry was looked for, except any that an order of spins or orbitals brings, so the crystal may be unstable against one.", "The hull is built from a list of measured and predicted phases of these elements, in the same method. Most of those were relaxed by a learned potential and then loosely by DFT, which in a few left the potential's cell as it was.", "In our tests the cohesive energies of 22 transition metals missed by 0.4 eV per atom on average, and a compound carries its elements' errors in proportion.", "Our list of phases has no other structure of this formula, so none was compared.", "r²SCAN's large moments can open a gap in a chalcogenide or pnictide of Fe, Co or Ni that is really a metal, as FeSe is, though a real gap may also be over twice as wide.", "r²SCAN+rVV10 can choose the wrong magnetic order, or give one to a crystal that really has none."], "caution": "Some of these results are doubtful; see the notes after them.", "values": {"formation_energy_eV_per_atom": -1.068, "energy_above_hull_meV_per_atom": 0, "cohesive_energy_eV_per_atom": 3.89, "band_gap_eV": 0.16, "gap_is_direct": false, "least_direct_gap_eV": 0.3, "density_g_per_cm3": 3.71, "volume_Å3_per_atom": 28.29, "magnetic_order": "ferrimagnetic", "kind_of_order_is_decided_in_this_method": false, "net_moment_μB_per_formula_unit": 1.0, "dimensions_of_bonding": 3, "is_polar": false, "nearest_neighbours_Å": {"Cr–S": 2.18, "Co–S": 2.23, "Cs–S": 3.51}, "neighbours": {"Cs": "8 S at 3.51 to 3.76 Å", "Co": "4 S at 2.23 Å and 2 Cr at 2.70 Å [CoS₄ tetrahedron, angles 103 to 114°]", "Cr": "4 S at 2.18 Å and 2 Co at 2.70 Å [CrS₄ tetrahedron, angles 106 to 112°]", "S": "1 Cr at 2.18 Å, 1 Co at 2.23 Å (Cr–S–Co 76°) and 4 Cs at 3.51 to 3.76 Å"}, "lowest_mixture_of_other_formulas": [{"formula": "Cs3CrS4", "space_group": "Pnma", "share_of_atoms": 0.429, "formation_energy_eV_per_atom": -1.216, "structure_is_from": "Alexandria"}, {"formula": "Cs2Co3S4", "space_group": "Ibam", "share_of_atoms": 0.295, "formation_energy_eV_per_atom": -0.863, "structure_is_from": "the Materials Project"}, {"formula": "CsCr3S5", "space_group": "C2/m", "share_of_atoms": 0.214, "formation_energy_eV_per_atom": -1.2, "structure_is_by_analogy": true}, {"formula": "Co3S4", "space_group": "Fd-3m", "share_of_atoms": 0.062, "formation_energy_eV_per_atom": -0.559, "structure_is_from": "the Materials Project"}], "energy_above_that_mixture_meV_per_atom": 0}, "structure": {"origin_choice": 2, "cell": {"a": 5.398, "b": 13.775, "c": 24.347}, "sites": [["Cs", "16g", 0.125, 0.125, 0.4479], ["Co", "8a", 0.125, 0.125, 0.125], ["Cr", "8b", 0.125, 0.125, 0.625], ["S", "32h", 0.1171, 0.287, 0.9263]], "relaxed_in": "r²SCAN+rVV10", "before_relaxation": {"source": "a calculated one from the Alexandria database", "space_group": "Fddd", "origin_choice": 2, "cell": {"a": 5.391, "b": 14.093, "c": 24.986}, "sites": [["Cs", "16g", 0.125, 0.125, 0.4494], ["Co", "8a", 0.125, 0.125, 0.125], ["Cr", "8b", 0.125, 0.125, 0.625], ["S", "32h", 0.1185, 0.2882, 0.9235]]}}, "notes_on_the_results": {"notes": ["Through its 4 S, Co shares edges with 2 Cr. Through its 4 S, Cr shares edges with 2 Co. That count leaves out Cs.", "The formation energy is relative to bcc Cs, ferromagnetic fcc Co (lower in r²SCAN+rVV10 than its usual form), antiferromagnetic bcc Cr and orthorhombic S₈.", "The relaxed crystal is itself among the listed phases, one from Alexandria.", "The magnetic order is undecided, since the lowest states are too close to rank with confidence.", "The band gap is indirect, from a point near k = (0.5, 0.25, 0) to Γ. Both edges of the gap belong to the minority spin. The least direct gap within one spin lies at a point near k = (0.49, 0.04, 0.08). Here k is in the reciprocal axes of the conventional cell."], "on_the_method": {"known_error": "On compounds with a large volume per atom in our tests, it missed measured formation enthalpies by 0.06 eV per atom and volumes by 1.7% on average. Its competing phases and elements may have used any of our builds. Put on one zero, their energies agreed within 0.13 meV per atom in nine of ten, but about one magnetic run in fifty ended in another state."}}, "run_times": {"relaxation_and_ground_state": ["The learned potential PET-OMat, first guess at the structure, which DFT may not use (16 atoms): 9 s on 4 vCPUs (AMD EPYC).", "r²SCAN+rVV10 single point, 2 runs (16 atoms): 30 s (48 k-points, light settings) and 42 s (20 k-points, spin-polarised) on 4 vCPUs (Intel Xeon).", "r²SCAN+rVV10 single point, 25 runs (spin-polarised): from 6 s (16 atoms, 48 k-points, light settings) to 2.4 min (32 atoms, 60 k-points) on 16 vCPUs, summing to 16 min.", "r²SCAN+rVV10 relaxation (16 atoms, 40 k-points, spin-polarised, 5 steps): 97 s on 16 vCPUs (AMD EPYC).", "r²SCAN+rVV10 relaxation, 3 runs: from 9 s (16 atoms, 160 k-points, 2 steps) to 2.7 min (32 atoms, 24 k-points, spin-polarised, 7 steps) on 16 vCPUs, summing to 3.2 min.", "r²SCAN+rVV10 single point with band energies, 3 runs (16 atoms, 120 k-points, spin-polarised): from 23 s (bands at 75 k-points) to 35 s (bands at 17 k-points) on 16 vCPUs, summing to 91 s.", "Together these used 6.0 vCPU-hours."]}}